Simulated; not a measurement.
{"formula": "K2ReO4", "space_group": "C2/m", "property": "relaxed structure and formation energy", "method": {"name": "r²SCAN", "program": "dft", "known_error": "On oxides and halides in our tests, it missed measured formation enthalpies by 0.07 eV per atom and volumes by 1% on average. Its competing phases and elements may have used any of our builds. Put on one zero, their energies agreed within 0.13 meV per atom in nine of ten, but about one magnetic run in fifty ended in another state."}, "notes": ["A learned potential took the relaxation's first steps, and DFT finished it. No distortion of lower symmetry was looked for, except any that an order of spins or orbitals brings, so the crystal may be unstable against one.", "The values with spin–orbit coupling rest on a further run, with no atom moved and the spins started along c. All the others leave it out.", "The hull is built from a list of measured and predicted phases of these elements, in the same method. Most of those were relaxed by a learned potential and then loosely by DFT, which in a few left the potential's cell as it was.", "In our tests the cohesive energies of 22 transition metals missed by 0.4 eV per atom on average, and a compound carries its elements' errors in proportion.", "A label such as K1 counts that element's sites, in the structure's order.", "The formation energy is relative to bcc K, hcp Re and O₂ molecules.", "Its gap is called direct or indirect in the zone of the magnetic cell, which is twice as large as the crystal's primitive cell and folds its bands.", "r²SCAN can choose the wrong magnetic order, or give one to a crystal that really has none."], "caution": "Some of these results are doubtful; see the notes after them.", "structure": {"cell": {"a": 12.606, "b": 6.147, "c": 7.409, "beta": 117.34}, "sites": [["K", "4i", 0.0115, 0, 0.235], ["K", "4i", 0.3448, 0, 0.2523], ["Re", "4i", 0.3226, 0, 0.769], ["O", "4i", 0.1632, 0, 0.6391], ["O", "4i", 0.4209, 0, 0.6566], ["O", "8j", 0.1464, 0.2474, 0.1002]], "relaxed_in": "r²SCAN", "before_relaxation": {"source": "a calculated one, made by putting other elements into a structure from the Materials Project or the Crystallography Open Database and relaxing it with the learned potential PET-OMat", "space_group": "C2/m", "cell": {"a": 12.797, "b": 6.328, "c": 7.558, "beta": 117.53}, "sites": [["K", "4i", 0.0117, 0, 0.2369], ["K", "4i", 0.3424, 0, 0.2544], ["Re", "4i", 0.324, 0, 0.7706], ["O", "4i", 0.1648, 0, 0.6438], ["O", "4i", 0.4214, 0, 0.6582], ["O", "8j", 0.1454, 0.2498, 0.1022]]}}, "values": {"formation_energy_eV_per_atom": -1.935, "energy_above_hull_meV_per_atom": 33, "cohesive_energy_eV_per_atom": 4.88, "band_gap_eV": 1.14, "gap_is_direct": false, "least_direct_gap_eV": 1.23, "density_g_per_cm3": 4.28, "volume_Å3_per_atom": 18.21, "magnetic_order": "antiferromagnetic", "kind_of_order_is_decided_in_this_method": true, "net_moment_μB_per_formula_unit": 0.0, "formation_energy_with_spin_orbit_eV_per_atom": -1.926, "band_gap_with_spin_orbit_eV": 1.09, "dimensions_of_bonding": 3, "is_polar": false, "nearest_neighbours_Å": {"Re–O": 1.78, "K–O": 2.69}, "neighbours": {"K1": "8 O (6 at 2.71 to 2.81 and 2 at 3.19 Å)", "K2": "8 O (4 at 2.69 to 2.71 and 4 at 3.08 to 3.19 Å)", "Re": "4 O at 1.78 Å [ReO₄ tetrahedron, angles 102 to 127°]", "O1": "1 Re at 1.78 Å and 4 K (1 at 2.71, 1 at 2.76 and 2 at 3.19 Å)", "O2": "1 Re at 1.78 Å and 4 K (1 at 2.69, 1 at 2.71 and 2 at 3.19 Å)", "O3": "1 Re at 1.78 Å and 4 K at 2.69 to 3.08 Å"}, "shortest_distances_of_other_pairs_Å": {"K–K": 3.36, "K–Re": 3.46}, "lowest_mixture_of_other_formulas": [{"formula": "K3ReO5", "space_group": "P3_121", "share_of_atoms": 0.429, "formation_energy_eV_per_atom": -1.99, "structure_is_by_analogy": true}, {"formula": "K2ReO3", "space_group": "P6_3/mcm", "share_of_atoms": 0.286, "formation_energy_eV_per_atom": -1.848, "structure_is_by_analogy": true}, {"formula": "KReO4", "space_group": "I4_1/a", "share_of_atoms": 0.286, "formation_energy_eV_per_atom": -2.054, "structure_is_from": "the Materials Project"}], "energy_above_that_mixture_meV_per_atom": 33}, "notes_on_the_results": {"notes": ["Another structure of this formula, one built by analogy with a form of K₂MnO₄, in space group Pnma, lies 9 meV per atom above the crystal.", "Where a spin is spread over several atoms, as here, the gap in r²SCAN was typically about half of HSE06's in our tests."]}, "run_times": {"relaxation_and_ground_state": ["The learned potential PET-MAD, first guess at the structure, which DFT may not use (14 atoms): 9 s on 4 vCPUs (AMD EPYC).", "r²SCAN single point, 22 runs: from 4 s (14 atoms, 48 k-points, light settings) to 78 s (28 atoms, 90 k-points, spin-polarised) on 4 vCPUs, summing to 9.6 min.", "r²SCAN relaxation (14 atoms, 72 k-points, spin-polarised, 8 steps): 25 s on 4 vCPUs (AMD EPYC 9R45).", "r²SCAN single point with band energies, 2 runs (28 atoms, 90 k-points, spin-polarised): 38 s (bands at 107 k-points) and 62 s (bands at 59 k-points) on 16 vCPUs.", "r²SCAN single point with band energies, 2 runs (28 atoms, spin-polarised): 42 s (12 k-points, bands at 13 k-points) and 4.4 min (90 k-points, bands at 15 k-points) on 4 vCPUs.", "r²SCAN+SOC single point with band energies (28 atoms, 12 k-points, bands at 13 k-points): 57 s on 4 vCPUs (AMD EPYC 9R45).", "Together these used 91 vCPU-minutes."]}}